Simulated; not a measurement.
{"fragment": "RuCl2(CO)3", "formula": "RuC3O3Cl2", "covered_by": "Si*, 14 in the cell, or 14.4 a nm²", "face": "CsCl-type RuSi(110)", "about": "Part of a network of reactions for the thermal atomic layer deposition of RuSi on itself. The slab was cut from the crystal at rev-vdW-DF2's lattice (a = 2.931 Å), and is 6.3 Å thick, with its lowest 50% of atoms held and Ru and Si outermost. In rev-vdW-DF2 it had the lowest surface energy of 8 endings of 5 low-index faces that aren't polar, each in its smallest cell, at chemical potentials midway between those of the film's equilibria with its two neighbouring solids. In rev-vdW-DF2's tests of this slab with Cl, CO and an adatom, a finer k-mesh than the energies' moved an energy of adsorption by up to 0.03 eV (1.5%), a wider cell (where the site was the same) by 0.02 eV (1.1%), and more held layers by 0.04 eV (2.2%), where the percentages are of those energies' mean size. The film is taken to be this form of the crystal, though it may grow in another, or be amorphous.", "method": "Plane-wave PAW DFT in our DFT code. rev-vdW-DF2 made the structures and vibrations, from starts that learned potentials proposed, and r²SCAN+rVV10, optB88-vdW and RPBE are single points on those structures. optB88-vdW is close kin to rev-vdW-DF2, so their agreement shows little. RPBE has no dispersion, so it binds large fragments too weakly, to the slab and to each other. A star marks what is adsorbed. Energies are electronic, with no zero-point energy unless they say so. PET-MAD ran with D3 dispersion. The slab is Ru32Si32, with its lowest 32 atoms held, in a cell of 0.97 nm² by 27.5 Å, with a dipole correction. Its k-mesh is 2×2 shifted for structures and 3×3 for energies, which are extrapolated from a Gaussian smearing of 0.2 eV. Each energy had a search for lower electronic states. rev-vdW-DF2's also tested for a magnet, and the other methods have spin only where it found one. In a bond or a structure the slab's atoms are marked (s) and the layer's (l), and z is from the slab's highest atom under the layer alone. Atoms count as bonded within 1.22 times the sum of their covalent radii plus 0.1 Å, and hollows of different stacking aren't told apart. Wavenumbers are with the slab held still, so by the reduced mass the stretch of a bond to one of its atoms is too low, by up to about half where that atom is much the lighter. The layer is held still too, so the stretch of a heavy atom's bond to one of its light atoms can be several times too low. The layer serves as the surface. Its atoms stay near their places in the lowest arrangement found in which all touch the slab, and none of the slab's moves by over about 1.8 Å. Each energy is taken against that layer alone. Whatever the equation names is added to the whole layer. Whether such a layer would form, or last at a process's temperature, isn't tested here.", "the_layer_alone_in_rev-vdW-DF2": {"copies_by_their_bonds": {"Si to 1 Ru and 1 Si": 10, "Si to 2 Ru and 1 Si": 4}, "contacts_of_bonding_length_between_copies": {"Si–Si": 22}}, "known_errors": ["Against 9 binding energies of H, O and small molecules on Ru, Rh and Ir, derived from measurements, the mean absolute error was 0.33 eV (29% of the mean size) in rev-vdW-DF2, 0.49 (43%) in r²SCAN+rVV10, 0.33 (29%) in optB88-vdW and 0.29 (25%) in RPBE. In rev-vdW-DF2, all of them were too strong. RPBE's error is mostly that of NH₃ and two alkanes, which it binds too weakly or not at all. In rev-vdW-DF2, 7 differences between them of over 0.2 eV (0.61 on average) were 25% off, and 100% had the right sign. So rev-vdW-DF2 missed our pass mark (0.2 eV and 25%, with differences under 50% off and 85% right in sign). Trends between faces are barely tested. No measured case had a halogen, a precursor or a large ligand, or was on Mo or a compound.", "In all 26 whole reactions that were checked against tabulated enthalpies (of metal halides, carbonyls and RuO₄), all four methods put the way from the gaseous precursor to the film too far uphill, by a mean 1.6 to 1.9 eV a molecule (47% to 57% of the mean size). Their spread doesn't show this error, and how it's shared among the steps is unknown.", "That check is of clean faces. Among spectators only two values were checked, water's binding among O on Ru and CO's barrier to burning among O on Rh (with 0.44 of a layer, against the measured 0.5), and the mean absolute error was 0.18 eV (20% of the mean size) in rev-vdW-DF2, 0.33 (37%) in r²SCAN+rVV10, 0.18 (21%) in optB88-vdW and 0.27 (30%) in RPBE. These are too few for a pass.", "A lower arrangement may exist. A fragment that is no step's reactant has seldom had such a start.", "Of 161 random states and tops on covered faces, a search twice as long from another seed found one lower by over 0.1 eV for 29 (18%), by 1.12 eV at most, and only a higher one for 25. It found one for 1 of the 2 that had none.", "In 14 random cases with no spin in the narrower cells, VASP's r²SCAN+rVV10 gave the saddles' heights over their two ends within 0.008 eV of this program's on average (1.0% of their mean size), and 0.04 eV at worst."], "search": "The learned potential PET-MAD relaxed 112 starts, and then 96 changes to the lowest. The starts brought the free molecule down onto the layer, and as that could bond its centre to the surface, 72 more were docked. Another learned potential relaxed the lowest again, with more starts. DFT relaxed 5 of the proposed structures.", "reaction": "RuCl2(CO)3(g) → RuCl2(CO)3*", "its_energy_eV": {"covered": {"rev-vdW-DF2": -2.27, "r²SCAN+rVV10": -2.25, "optB88-vdW": -2.57, "RPBE": -1.03, "range": "1.54 eV, 76% of their mean size (0.32 eV without RPBE)", "signs": "agree"}, "clean": {"rev-vdW-DF2": -3.15, "r²SCAN+rVV10": -3.37, "optB88-vdW": -3.1, "RPBE": -1.18}}, "rise_from_the_clean_face_eV": {"rev-vdW-DF2": 0.88, "r²SCAN+rVV10": 1.12, "optB88-vdW": 0.52, "RPBE": 0.15, "range": "0.97 eV, 145% of their mean size (0.60 eV without RPBE)", "signs": "agree"}, "in_rev-vdW-DF2": {"bonded": "Ru to 1 Si; Cl to 1 Si", "bonded_on_the_clean_face": "Ru to 2 Ru and 1 Si; C to 1 Ru (×2); Cl to 1 Ru (×2)", "bonds_to_the_slab_Å": {"Ru1–Si(l)": [2.49], "Cl8–Si(l)": [2.55]}, "own_bonds_Å": {"Ru1–C2": 1.87, "C2–O3": 1.15, "Ru1–C4": 1.88, "C4–O5": 1.15, "Ru1–C6": 1.99, "C6–O7": 1.14, "Ru1–Cl8": 2.47, "Ru1–Cl9": 2.45}, "bader_charge_e": -0.72, "bader_charges_e": {"Ru1": 0.77, "C2": 0.97, "O3": -1.11, "C4": 0.95, "O5": -1.11, "C6": 1.02, "O7": -1.09, "Cl8": -0.55, "Cl9": -0.57}, "work_function_eV": {"the_layer_alone": 4.31, "with_it": 5.01}, "wavenumbers_cm-1": "25 29 38 53 58 78 81 91 98 99 125 137 158 252 283 360 394 406 464 482 496 506 556 605 1978 2011 2075", "structure_Å": "Ru1 0.00 0.00 5.46; C2 1.80 0.51 5.55; O3 2.90 0.84 5.59; C4 0.41 -1.83 5.63; O5 0.66 -2.95 5.71; C6 -0.49 0.32 7.37; O7 -0.70 0.51 8.47; Cl8 -2.33 -0.62 4.94; Cl9 -0.55 2.35 5.02; Si(l) 0.28 -0.24 3.00; Si(l) -2.11 -0.61 2.40"}, "doubts": ["Some of these results are doubtful; see the notes after them."], "notes_on_the_results": {"doubts": ["RuCl2(CO)3* moves an atom of the slab or the layer by 0.93 Å, so it doesn't simply lie on the face as that was cut."]}, "run_times": ["a search for a fragment's layers with the learned potential PET-MAD (84 atoms): 1,604 s on 16 vCPUs (AMD EPYC).", "anneals by molecular dynamics, and relaxations with a learned potential, and not DFT (78 atoms): 102 s on one shared H100.", "relaxations with a learned potential, and not DFT, 2 runs (78 to 87 atoms): 2 to 41 s each on one shared H100.", "rev-vdW-DF2 relaxation of a slab in our DFT code, 10 runs (78 to 87 atoms): 53 to 366 s each on 16 vCPUs (AMD EPYC, Intel Xeon).", "rev-vdW-DF2 single point on a slab in our DFT code, with a search for lower electronic states, 5 runs (78 to 87 atoms): 35 to 256 s each on 16 vCPUs (AMD EPYC, Intel Xeon).", "a search for a fragment's poses with the learned potential PET-MAD (87 atoms): 1,367 s on 16 vCPUs (AMD EPYC).", "r²SCAN+rVV10 single point on a slab in our DFT code, with a search for lower electronic states, 2 runs (78 to 87 atoms): 134 to 301 s each on 16 vCPUs (Intel Xeon).", "optB88-vdW single point on a slab in our DFT code, with a search for lower electronic states, 2 runs (78 to 87 atoms): 30 to 86 s each on 16 vCPUs (AMD EPYC, Intel Xeon).", "RPBE single point on a slab in our DFT code, with a search for lower electronic states, 2 runs (78 to 87 atoms): 29 to 31 s each on 16 vCPUs (AMD EPYC).", "rev-vdW-DF2 force constants of an adsorbate by finite differences in our DFT code, 2 runs (87 atoms): 422 to 604 s each on 16 vCPUs (Intel Xeon)."]}